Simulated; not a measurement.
{"formula": "Y2Au3In", "space_group": "Fmmm", "property": "Mössbauer parameters", "of": {"nucleus": "197Au"}, "method": {"name": "r²SCAN", "program": "dft", "known_error": "Those of linear gold(I) were 11 to 38% too small, and those of square-planar gold(III) up to 1.9 mm/s off, most of all where the measured one is near zero."}, "notes": ["Spin–orbit coupling is left out, which can move the gradients at and beside Au and In. In our tests it moved some heavy elements' by next to nothing, and Bi's in Bi₂Se₃ by over half.", "The line was fitted to shifts from −1.47 to +2.45 mm/s, so one outside that range may be further off."], "values": {"sites": {"Au1": {"isomer_shift_mm_per_s": null, "quadrupole_splitting_mm_per_s": 3.78, "Vzz_1e21_V_per_m2": 35.4, "asymmetry": 0.21, "Vzz_axis": "along a"}, "Au2": {"isomer_shift_mm_per_s": null, "quadrupole_splitting_mm_per_s": 4.62, "Vzz_1e21_V_per_m2": 43.5, "asymmetry": 0.13, "Vzz_axis": "along a"}}}, "structure": {"cell": {"a": 6.82, "b": 9.461, "c": 16.415}, "sites": [["Y", "8f", 0.25, 0.25, 0.25], ["Y", "8g", 0.2421, 0, 0], ["Au", "8i", 0, 0, 0.168], ["Au", "16m", 0, 0.2476, 0.4163], ["In", "8i", 0, 0, 0.334]], "relaxed_in": "r²SCAN", "starting_structure": "a guess, made by putting other elements into a known structure and scaling its cell"}, "ground_state": {"method": "r²SCAN", "program": "dft", "energy_above_hull_meV_per_atom": 92, "magnetic_order": "none"}, "notes_on_the_results": {"notes": ["The parameters are for atoms at rest. Velocities are for the γ ray of 77.3 keV. The splitting has the sign of eQVzz, for the ground level's tabulated quadrupole moment Q of +547 mb (Stone, IAEA, INDC(NDS)-0833, 2021). A site's number counts its element's sites in the structure's order.", "At Au1 the isomer shift comes out as +3.98 mm/s.", "At Au2 the isomer shift comes out as +4.02 mm/s.", "By Löwdin's projections in the DFT code, Au1's d orbitals hold 9.60 electrons, and dxy + dx²−y² − (dxz + dyz)/2 − dz² is −0.02, with z along the axis of Vzz; Au2's d orbitals hold 9.63 electrons, and dxy + dx²−y² − (dxz + dyz)/2 − dz² is −0.06, with z along the axis of Vzz. These counts move charge from anions to cations, so they compare only between sites with like neighbours, and to about 0.03 electron. A positive imbalance makes Vzz more positive, but uneven p orbitals, which aren't counted, often outweigh it.", "The isomer shift is against a source in Pt, from the density at the nucleus by a straight line that is fitted to the measured shifts of 12 sites. It misses those by nearly a fifth of their range, so the shift isn't given as a value."]}, "run_times": {"this_property": ["r²SCAN single point with electric field gradients (12 atoms, 720 k-points): 79 s on 4 vCPUs (Intel Xeon).", "r²SCAN single point with electric field gradients on a coarser k-mesh as a check (12 atoms, 324 k-points): 1.8 min on 4 vCPUs (Intel Xeon).", "r²SCAN single point (12 atoms, 324 k-points): 36 s on 4 vCPUs (AMD EPYC).", "Together these used 15 vCPU-minutes."]}}